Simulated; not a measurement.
{"formula": "W2Se3S", "space_group": "P-6m2", "property": "thermal expansion", "method": {"name": "the quasi-harmonic approximation to first order (Grüneisen's relation), by finite displacements in r²SCAN+rVV10", "program": "The DFT code for the forces and stresses, with our own scripts for the phonons and their sums", "known_error": "In our test of r²SCAN+rVV10 on four simple layered crystals, none of them a halide, a metal or a magnet, the mean coefficient was up to 15% from the measured one, and an axis's up to a third."}, "notes": ["The phonons are frozen waves at the 4 distinct wavevectors of a superlattice 13.1 Å across, in supercells of up to 48 atoms, with the crystal pulled and pushed by up to 0.8%. The modes that bend and part the layers lie in a small part of the zone, so our own scripts interpolate the force constants to a dense mesh, leaving out the long-range field of any polar mode.", "The modes and the stiffness are kept as at 0 K, so above 300 K a real crystal's coefficient usually rises further than these do.", "The full quasi-harmonic approximation, which lets the crystal soften as it swells and here, as a simplification, takes each frequency as a straight line in the strain, tends to overshoot in insulators.", "The listed modes are at the volume of 0 K, and their Grüneisen parameters are for pressure from all sides. A single mode's is less sure than a group's, above all at a low frequency.", "Left out are defects, melting and other changes of phase, and any anharmonicity beyond the modes' shift with strain.", "A mean coefficient is over the directions, and at one temperature unless a range is named. The bulk moduli are Reuss's bound. Those at 0 and 300 K are the static lattice's at those temperatures' volumes, so they have only the softening that comes from swelling. The modes are grouped by frequency, and their Grüneisen parameters are weighted by heat capacity. Those, the thermal pressures and any compliances are at the volume of 0 K with zero-point motion, and the mean coefficient is the thermal pressure over three times the modulus there.", "Wavevectors q are in the reciprocal axes of the conventional cell.", "The values leave out spin–orbit coupling."], "caution": "The crystal's structure or ground state is in some doubt; see the notes after the results.", "structure": {"cell": {"a": 3.265, "c": 25.983}, "sites": [["W", "1a", 0, 0, 0], ["W", "1b", 0, 0, 0.5], ["W", "2h", "1/3", "2/3", 0.2543], ["Se", "2g", 0, 0, 0.1897], ["Se", "2g", 0, 0, 0.3188], ["Se", "2h", "1/3", "2/3", 0.0646], ["S", "2h", "1/3", "2/3", 0.441]], "relaxed_in": "r²SCAN+rVV10", "starting_structure": "a calculated one from the Alexandria database"}, "values": {"mean_linear_expansion_at_300_K_1e-6_per_K": 7.4, "expansion_by_axis_at_300_K_1e-6_per_K": {"a": 6.3, "b": 6.3, "c": 9.7}, "thermal_pressure_by_axis_at_300_K_MPa_per_K": {"a": 1.7, "b": 1.7, "c": 0.59}, "compliances_at_0_K_per_TPa": {"S11 + S12": 3.91, "S13": -0.86, "S33": 21.5}, "mean_linear_expansion_by_temperature_1e-6_per_K": {"100 K": 5.0, "200 K": 6.9, "300 K": 7.4, "400 K": 7.6, "500 K": 7.7, "700 K": 7.8, "1000 K": 7.9, "1300 K": 7.9}, "mean_linear_expansion_from_300_to_1000_K_1e-6_per_K": 7.8, "fully_quasi_harmonic_expansion_at_300_K_1e-6_per_K": 7.8, "mean_gruneisen_parameter_at_300_K": 0.46, "mean_frequency_by_third_of_the_modes_cm-1": {"lowest": 107, "middle": 222, "highest": 307}, "gruneisen_parameter_by_third_of_the_modes": {"lowest": 0.7, "middle": 0.3, "highest": 0.3}, "part_of_mean_expansion_by_third_of_the_modes_1e-6_per_K": {"lowest": 4.2, "middle": 1.6, "highest": 1.6}, "thermal_pressure_at_300_K_MPa_per_K": 0.86, "zero_point_swelling_percent_of_volume": 0.28, "volume_at_300_K_Å3_per_atom": 20.15, "density_at_300_K_g_per_cm3": 8.75, "static_bulk_modulus_GPa": 40, "bulk_modulus_at_0_K_GPa": 39, "bulk_modulus_at_300_K_GPa": 37, "heat_capacity_at_constant_pressure_at_300_K_J_per_K_mol_atoms": 22.7, "specific_heat_at_300_K_J_per_g_K": 0.214, "calculated_wavevectors": [{"at": "Γ", "modes_as_cm-1_and_gruneisen_parameter": [[15, 6.5], [15, 6.5], [16, 6.5], [16, 6.5], [23, 6.5], [23, 6.5], [26, 8.3], [28, 8.3], [39, 8.4], [176, 0.19], [176, 0.19], [176, 0.24], [176, 0.24], [177, 0.28], [177, 0.28], [250, 0.18], [250, 0.18], [250, 0.18], [250, 0.18], [250, 0.18], [250, 0.18], [252, 0.2], [254, 0.29], [255, 0.38], [286, 0.3], [286, 0.3], [311, 0.19], [312, 0.23], [313, 0.25], [340, 0.27], [340, 0.27], [418, 0.25], [423, 0.29]]}, {"at": "q = (1/4, 0, 0)", "modes_as_cm-1_and_gruneisen_parameter": [[68, 1.3], [69, 1.3], [70, 1.3], [78, 0.4], [79, 0.6], [80, 1.3], [80, 0.7], [90, 0.5], [116, 0.3], [117, 0.4], [117, 0.5], [132, 0.4], [187, 0.2], [188, 0.24], [188, 0.29], [211, 0.25], [212, 0.31], [213, 0.38], [227, 0.27], [227, 0.29], [228, 0.32], [248, 0.21], [248, 0.22], [248, 0.22], [268, 0.23], [269, 0.28], [270, 0.34], [284, 0.25], [284, 0.27], [284, 0.28], [297, 0.31], [321, 0.36], [332, 0.31], [342, 0.32], [379, 0.35], [407, 0.28]]}, {"at": "M", "modes_as_cm-1_and_gruneisen_parameter": [[101, 0.2], [102, 0.4], [103, 0.5], [125, 0.3], [126, 0.3], [129, 0.4], [130, 0.2], [130, 0.5], [131, 0.3], [132, 0.3], [137, 0.5], [166, 0.2], [196, 0.21], [196, 0.26], [197, 0.31], [215, 0.31], [218, 0.42], [220, 0.53], [236, 0.33], [236, 0.35], [237, 0.37], [244, 0.24], [245, 0.26], [245, 0.27], [263, 0.31], [263, 0.33], [264, 0.35], [268, 0.32], [269, 0.33], [269, 0.35], [307, 0.34], [323, 0.36], [330, 0.48], [352, 0.39], [355, 0.36], [400, 0.31]]}, {"at": "q = (1/4, 1/4, 0)", "modes_as_cm-1_and_gruneisen_parameter": [[112, 0.3], [113, 0.4], [114, 0.5], [117, 0.4], [119, 0.5], [121, 0.6], [131, 0.3], [132, 0.4], [132, 0.4], [133, 0.4], [138, 0.3], [160, 0.2], [208, 0.27], [209, 0.33], [210, 0.39], [217, 0.27], [219, 0.36], [220, 0.46], [224, 0.3], [224, 0.35], [225, 0.37], [253, 0.26], [254, 0.28], [254, 0.3], [259, 0.31], [260, 0.32], [260, 0.33], [263, 0.29], [264, 0.32], [264, 0.36], [318, 0.38], [332, 0.46], [333, 0.36], [343, 0.35], [343, 0.38], [395, 0.31]]}]}, "ground_state": {"method": "r²SCAN+rVV10", "program": "dft", "energy_above_hull_meV_per_atom": 10, "magnetic_order": "none"}, "notes_on_the_results": {"notes": ["As a check, a set that samples the zone more coarsely (the 3 distinct wavevectors of a superlattice 9.8 Å across, in supercells of up to 36 atoms) gives a mean coefficient of 7.3 × 10⁻⁶/K and a mean Grüneisen parameter of 0.45, both at 300 K. Along an axis the two sets' coefficients differ by up to 0.3 × 10⁻⁶/K.", "In the coarser set of wavevectors, the Grüneisen parameters of the groups of modes differ by up to 0.02, and their mean frequencies by up to 1%.", "No mode at these wavevectors has a negative Grüneisen parameter.", "In DFT the crystal has no imaginary mode at the wavevectors that were calculated for these numbers, at the volume that it has at rest. It is stable throughout the zone in the learned potentials PET-OMAD and PET-MAD, on structures that the potentials relaxed and DFT didn't.", "A separate calculation of its harmonic spectrum, by frozen waves, found no imaginary mode at its own wavevectors.", "The remaining notes are on the crystal's structure and ground state.", "At its size, the gap in r²SCAN+rVV10 is typically 20 to 40% too narrow, by our tests, and can be under half the real one."]}, "run_times": {"this_property": ["The learned potential PET-OMAD, relaxation, and quasi-harmonic phonons in supercells (12-atom unit cell): 3.0 min on 4 vCPUs (AMD EPYC).", "The learned potential PET-MAD, relaxation, and quasi-harmonic phonons in supercells (12-atom unit cell): 90 s on 4 vCPUs (AMD EPYC).", "The learned potential PET-OMat, relaxation (12 atoms): 11 s on 4 vCPUs (AMD EPYC).", "r²SCAN+rVV10 single point, 20 runs (12 atoms, 338 k-points): 40 to 83 s each on 4 vCPUs (Intel Xeon), summing to 20 min.", "r²SCAN+rVV10 single point, 320 runs: from 23 s (12 atoms, 260 k-points) to 8.3 min (48 atoms, 60 k-points) on 16 vCPUs, summing to 11 h.", "Together these used 174 vCPU-hours."]}}